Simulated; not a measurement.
{"formula": "BaAgMnCl6", "space_group": "P-31c", "property": "relaxed structure and formation energy", "method": {"name": "r²SCAN+U+rVV10 (U = 1.7 eV on Mn)", "program": "dft", "known_error": "On oxides and halides with a U in our tests, it missed measured formation enthalpies by 0.03 eV per atom and volumes by 2% on average. Its competing phases and elements may have used any of our builds. Put on one zero, their energies agreed within 0.13 meV per atom in nine of ten, but about one magnetic run in fifty ended in another state."}, "notes": ["A learned potential took the relaxation's first steps, and DFT finished it. No distortion of lower symmetry was looked for, except any that an order of spins or orbitals brings, so the crystal may be unstable against one.", "The hull is built from a list of measured and predicted phases of these elements, in the same method. Most of those were relaxed by a learned potential and then loosely by DFT, which in a few left the potential's cell as it was.", "The energies of the metals with a U, and of O₂, F₂ and Cl₂, each have a shift that is fitted to measured formation enthalpies.", "The states at the Fermi level are averaged over about 0.1 eV.", "The formation energy is relative to fcc Ag, bcc Ba, Mn's fitted energy and Cl₂'s fitted energy.", "Our list of phases has no other structure of this formula, so none was compared.", "r²SCAN+U+rVV10 can choose the wrong magnetic order, or give one to a crystal that really has none."], "caution": "Some of these results are doubtful; see the notes after them.", "structure": {"cell": {"a": 6.944, "c": 11.073}, "sites": [["Ag", "2b", 0, 0, 0], ["Ba", "2c", "1/3", "2/3", 0.25], ["Mn", "2d", "2/3", "1/3", 0.25], ["Cl", "12i", 0.0691, 0.3637, 0.619]], "relaxed_in": "r²SCAN+U+rVV10 (U = 1.7 eV on Mn)", "before_relaxation": {"source": "a calculated one from the Alexandria database", "space_group": "P-31c", "cell": {"a": 7.048, "c": 11.285}, "sites": [["Ag", "2b", 0, 0, 0], ["Ba", "2c", "1/3", "2/3", 0.25], ["Mn", "2d", "2/3", "1/3", 0.25], ["Cl", "12i", 0.0737, 0.3737, 0.6229]]}}, "values": {"formation_energy_eV_per_atom": -1.608, "energy_above_hull_meV_per_atom": 90, "band_gap_eV": 0.0, "states_at_fermi_level_per_eV_per_atom": 0.21, "unenhanced_sommerfeld_coefficient_mJ_per_K2_per_mol_of_atoms": 0.5, "density_g_per_cm3": 3.68, "volume_Å3_per_atom": 25.69, "magnetic_order": "ferromagnetic", "kind_of_order_is_decided_in_this_method": true, "net_moment_μB_per_formula_unit": 4.0, "dimensions_of_bonding": 3, "is_polar": false, "nearest_neighbours_Å": {"Mn–Cl": 2.46, "Ag–Cl": 2.67, "Ba–Cl": 3.06}, "neighbours": {"Ag": "6 Cl at 2.67 Å [AgCl₆ octahedron, angles 82 to 98°]", "Ba": "6 Cl at 3.06 Å [BaCl₆ octahedron, angles 76 to 99°]", "Mn": "6 Cl at 2.46 Å [MnCl₆ octahedron, angles 84 to 99°]", "Cl": "1 Mn at 2.46 Å, 1 Ag at 2.67 Å (Mn–Cl–Ag 144°) and 1 Ba at 3.06 Å"}, "lowest_mixture_of_other_formulas": [{"formula": "BaCl2", "space_group": "Pnma", "share_of_atoms": 0.333, "formation_energy_eV_per_atom": -2.955, "structure_is_from": "the Materials Project"}, {"formula": "Ag3Cl5", "space_group": "C2/m", "share_of_atoms": 0.296, "formation_energy_eV_per_atom": -0.551, "structure_is_by_analogy": true}, {"formula": "MnCl2", "space_group": "R-3m", "share_of_atoms": 0.222, "formation_energy_eV_per_atom": -1.635, "structure_is_from": "the Materials Project"}, {"formula": "MnCl3", "space_group": "P-1", "share_of_atoms": 0.148, "formation_energy_eV_per_atom": -1.253, "structure_is_by_analogy": true}], "energy_above_that_mixture_meV_per_atom": 90}, "notes_on_the_results": {"notes": ["Through its 6 Cl, Ag shares corners with 6 Ba and 6 Mn. Through its 6 Cl, Ba shares edges with 3 Mn, and corners with 6 Ag. Through its 6 Cl, Mn shares edges with 3 Ba, and corners with 6 Ag.", "The Mn ions lie on a symmetry axis and, by a rough count from the net moment, may have their d level partly filled, and no run started from a Jahn–Teller distortion that alternates from ion to ion. So r²SCAN+U+rVV10 could have missed a gap that needs such a distortion, or an order of the orbitals or charges.", "Occupations of the d shells' natural orbitals, out of 1 for each spin, with U = 1.7 eV on Mn: Mn, majority 1.00 × 3, 0.90 × 2 and minority 0.14 × 2, 0.04 × 3.", "The electrons with a U may settle in several states, and this is the lowest that a search found in this cell.", "It has no gap, as the valence and conduction bands overlap, by at least 0.27 eV.", "The crystal comes out as a metal with its U, which suits insulators: a U favours moments, and an order of charges or orbitals that would open a gap can be missed."]}, "run_times": {"relaxation_and_ground_state": ["The learned potential PET-OMat, first guess at the structure, which DFT may not use (18 atoms): 7 s on 4 vCPUs (AMD EPYC).", "r²SCAN+U+rVV10 single point, 8 runs (18 atoms, spin-polarised): from 8 s (18 k-points, light settings) to 30 s (32 k-points) on 4 vCPUs (AMD EPYC), summing to 2.4 min.", "r²SCAN+U+rVV10 single point, 11 runs (spin-polarised): from 5 s (18 atoms, 48 k-points, light settings) to 45 s (36 atoms, 108 k-points) on 16 vCPUs, summing to 3.5 min.", "r²SCAN+U+rVV10 search for the lowest filling of the orbitals, 2 runs (18 atoms, 12 k-points, spin-polarised, light settings): 16 to 20 s each on 4 vCPUs (AMD EPYC).", "r²SCAN+U+rVV10 search for the lowest filling of the orbitals (36 atoms, 4 k-points, spin-polarised, light settings): 21 s on 16 vCPUs (AMD EPYC).", "r²SCAN+U+rVV10 relaxation, 3 runs (spin-polarised): from 30 s (18 atoms, 81 k-points, 5 steps) to 3.4 min (36 atoms, 54 k-points, 6 steps) on 16 vCPUs, summing to 4.9 min.", "r²SCAN+U+rVV10 single point with band energies, 5 runs (18 atoms, 245 k-points, spin-polarised): from 22 s (bands at 48 k-points) to 2.3 min (bands at 72 k-points) on 16 vCPUs, summing to 4.2 min.", "Together these used 3.7 vCPU-hours."]}}